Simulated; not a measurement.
{"formula": "TlTmTe2", "space_group": "R-3m", "property": "surface energy and band edges", "of": {"face": "(1 0 -1 4)", "termination": "Te, with TlTm at 0.16 Å beneath it as cut"}, "method": {"name": "r²SCAN+rVV10 on a slab, with HSE06 for the band edges that are marked so", "program": "our DFT code", "known_error": "In our tests on ten faces, ionisation energies were on average 0.4 eV off in HSE06 and 0.8 in r²SCAN, and up to 1.1 and 1.7 too low (MgO), and seven faces' affinities 0.3 and 0.4 eV off on average, and up to 0.9 and 1.2; the surface energy is untested."}, "notes": ["The cut breaks 4.8 Tl–Te (3.43 Å) and 4.8 Tm–Te (3.04 Å) bonds per nm², for the two new faces together.", "The band edges leave out the 4f levels of Tm, which may really lie in the gap and set the ionisation energy or the affinity.", "The slab is bare and stoichiometric. A learned potential (PET-OMat) chose its cut and starting positions, from which r²SCAN+rVV10 relaxed it, with its middle held. A reconstruction may have been missed.", "The remaining notes are on the crystal's structure and ground state.", "Tm is calculated as trivalent, with its 4f electrons held in the core, so their moment and levels are left out. Its PAW file is pslibrary's, regenerated with an added f projector that was set by agreement with VASP.", "Tm's empty 4f level may really lie below the conduction band, and narrow the gap.", "Without spin–orbit coupling, a narrow gap in r²SCAN+rVV10 of a compound of Sb, Te, Hg or Tl can be too wide as well as too narrow.", "With spin–orbit coupling a gap in r²SCAN+rVV10 is usually too narrow, so it needn't be nearer the real one than the gap without.", "The ground state's values with spin–orbit coupling are our DFT code's without it, plus the changes that VASP finds in r²SCAN, since our DFT code can't add it with our PAW files that hold 4f electrons in the core."], "caution": "The crystal's structure or ground state is in some doubt; see the notes after the results.", "structure": {"cell": {"a": 4.355, "c": 24.28}, "sites": [["Tl", "3a", 0, 0, 0], ["Tm", "3b", 0, 0, 0.5], ["Te", "6c", 0, 0, 0.2373]], "relaxed_in": "r²SCAN+rVV10", "starting_structure": "a calculated one from the Materials Project", "slab": {"atoms": 28, "thickness_A": 22.4, "surface_cell": {"a": 4.36, "b": 9.53, "gamma": 90.0}}}, "values": {"surface_energy_J_per_m2": 0.43, "ionisation_energy_eV": 4.01, "electron_affinity_eV": 3.25, "ionisation_energy_hse06_eV": 4.02, "electron_affinity_hse06_eV": 3.05, "gap_at_face_eV": 0.76, "tensile_surface_stress_averaged_over_directions_N_per_m": 0.4, "outer_atoms_move_out_from_slab_middle_A": {"Te": 0.04}}, "ground_state": {"method": "r²SCAN+rVV10", "program": "our DFT code", "energy_above_hull_meV_per_atom": 0, "magnetic_order_without_4f_moments": "none"}, "notes_on_the_results": {"notes": ["The values leave out spin–orbit coupling, which takes the crystal's gap from 0.76 to 0.62 eV, and can move both band edges.", "The remaining notes are on the crystal's structure and ground state.", "The ground state's band edges weren't searched for again with spin–orbit coupling, so its gap with that may be too wide."]}, "run_times": {"this_property": ["The learned potential PET-OMat, first guess at the structure, which DFT may not use (4 atoms): 8 s on 4 vCPUs (AMD EPYC).", "The learned potential PET-OMat, screening and relaxations of candidate slabs, 3 runs (at most 128 atoms): from 22 s (1 face) to 1.7 min (13 faces) on 16 vCPUs, summing to 2.7 min.", "Our DFT code, r²SCAN+rVV10 relaxation in a fixed cell, 6 runs (18 k-points, cell with vacuum): from 21 s (16 atoms, 5 steps) to 37 s (28 atoms, 5 steps) on 16 vCPUs (AMD EPYC), summing to 2.6 min.", "Our DFT code, r²SCAN+rVV10 single point, 6 runs (cell with vacuum): from 12 s to 27 s (both of those: 24 atoms, 28 k-points) on 16 vCPUs (AMD EPYC), summing to 1.7 min.", "Our DFT code, r²SCAN+rVV10 single point, 6 runs: from 14 s (4 atoms, 231 k-points) to 31 s (20 atoms, 8 k-points, cell with vacuum) on 4 vCPUs (AMD EPYC), summing to 2.1 min.", "Our DFT code, r²SCAN+rVV10 single point with band energies, 3 runs (cell with vacuum): from 33 s to 43 s (both of those: 24 atoms, 28 k-points, bands at 26 k-points) on 16 vCPUs (AMD EPYC), summing to 1.9 min.", "Our DFT code, r²SCAN+rVV10 single point with band energies, 2 runs (4 atoms, bands at 1 k-point): 6 s (108 k-points) and 8 s (196 k-points) on 4 vCPUs (AMD EPYC).", "Our DFT code, HSE06 single point with band energies (4 atoms, 108 k-points, bands at 3 k-points): 39 s on 16 vCPUs (AMD EPYC).", "Our DFT code, HSE06 single point, 3 runs (cell with vacuum): from 6.8 min (16 atoms, 8 k-points) to 15 min (20 atoms, 8 k-points) on 16 vCPUs (AMD EPYC), summing to 31 min.", "Together these used 11 vCPU-hours.", "These runs were for 3 cuts of its faces together."]}}